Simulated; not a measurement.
{"formula": "Ag3PdF6", "space_group": "P2_1/c", "property": "electric field gradients and quadrupole couplings", "method": {"name": "r²SCAN", "program": "dft", "known_error": "In our tests on 74 crystals, none a known magnet or with a U, 83 quadrupole couplings lay typically 10% from the measured ones, but small ones can be far off, and in four salts with nearly degenerate d orbitals Fe's Mössbauer splittings were mostly 1.6 to 3 times too large."}, "notes": ["The gradients are for atoms at rest. Vzz is the tensor's principal value of largest size. A site's number counts its element's sites in the structure's order.", "The gradients are those of the magnetic state, whose order, uneven filling of the orbitals or slight distortion can give a site a gradient or an asymmetry that the structure's symmetry forbids. Where it makes a site's atoms differ, the largest is given.", "The remaining notes are on the crystal's structure and ground state.", "r²SCAN can choose the wrong magnetic order, or give one to a crystal that really has none."], "caution": "Some of these results are doubtful; see the notes after them.", "values": {"sites": {"Ag1": {"Vzz_1e21_V_per_m2": -4.6, "asymmetry": 0.96, "Vzz_axis": "towards a neighbouring F"}, "Ag2": {"Vzz_1e21_V_per_m2": -3.86, "asymmetry": 0.75, "Vzz_axis": "at 20° to its shortest bond (to F)"}, "Pd": {"Vzz_1e21_V_per_m2": null}, "F1": {"Vzz_1e21_V_per_m2": 15.8, "asymmetry": 0.05}, "F2": {"Vzz_1e21_V_per_m2": 8.56, "asymmetry": 0.32}, "F3": {"Vzz_1e21_V_per_m2": 14.0, "asymmetry": 0.27}}}, "structure": {"cell": {"a": 5.717, "b": 6.164, "c": 9.746, "beta": 122.86}, "sites": [["Ag", "2a", 0, 0, 0], ["Ag", "4e", 0.214, 0.0645, 0.7463], ["Pd", "2d", 0.5, 0, 0.5], ["F", "4e", 0.1779, 0.1734, 0.4615], ["F", "4e", 0.227, 0.7155, 0.412], ["F", "4e", 0.4027, 0.0669, 0.275]], "relaxed_in": "r²SCAN", "starting_structure": "a calculated one from the Alexandria database"}, "ground_state": {"method": "r²SCAN", "program": "dft", "energy_above_hull_meV_per_atom": 7, "magnetic_order": "ferromagnetic"}, "notes_on_the_results": {"notes": ["In 10²¹ V/m², Vzz comes out as −13.8 (asymmetry 0.13) at Pd. That isn't given as a value, since it's what is left of large parts that cancel, on which our codes have disagreed.", "By Löwdin's projections, Ag1's d orbitals hold 9.85 electrons, and dxy + dx²−y² − (dxz + dyz)/2 − dz² is +0.01, with z along the axis of Vzz; Ag2's d orbitals hold 9.95 electrons, and dxy + dx²−y² − (dxz + dyz)/2 − dz² is +0.01, with z along the axis of Vzz. These counts move charge from anions to cations, so they compare only between sites with like neighbours, and to about 0.03 electron. A positive imbalance makes Vzz more positive, but uneven p orbitals, which aren't counted, often outweigh it.", "Where the asymmetry is near 1, Vzz's sign and axis say little.", "The remaining notes are on the crystal's structure and ground state.", "Without a U, the gap in r²SCAN of a compound with moments on an open d shell can be several times too narrow."]}, "run_times": {"this_property": ["r²SCAN single point with electric field gradients (20 atoms, 140 k-points, spin-polarised): 30 s on 16 vCPUs (AMD EPYC).", "r²SCAN single point (20 atoms, 140 k-points, spin-polarised): 34 s on 16 vCPUs (AMD EPYC).", "Together these used 17 vCPU-minutes."]}}